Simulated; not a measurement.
{"material": "amorphous Ge₄₀Te₃₇S₂₃", "nominal_atomic_percent": {"Ge": 40.0, "S": 23.0, "Te": 37.0}, "how_its_cells_were_made": "A learned potential (a NEP) cooled 6 melts of about 100 atoms (starting temperature 1200 K) at 0.7 K/ps, under 0.3 GPa, and another, PET-MAD, annealed them. VASP, in r²SCAN+rVV10 without spin, then relaxed each glass's atoms and volume at 0 K. The melts were cooled under a load, which was chosen to bring six trial glasses near their measured densities. So fast a quench leaves more disorder than a real glass has, and the composition may really crystallise or unmix.", "cell": "Number 5 of 6. One cell's values scatter about the glass's.", "atoms_in_the_cell": {"Ge": 40, "S": 23, "Te": 37}, "structure": {"method": "A learned potential's quench, last relaxed in r²SCAN+rVV10 by our DFT code.", "cubic_cell_side_angstrom": 14.29, "positions_angstrom": {"Ge": [[3.02, 8.53, 9.89], [2.31, 5.46, 12.01], [10.07, 8.37, 5.27], [8.75, 3.45, 11.33], [8.99, 9.07, 12.39], [6.89, 7.73, 6.69], [6.88, 6.67, 3.44], [11.81, 10.07, 4.93], [3.3, 10.65, 7.07], [3.43, 8.76, 14.04], [6.06, 5.15, 13.3], [10.38, 2.56, 9.69], [13.96, 5.22, 0.45], [11.6, 9.02, 13.86], [12.43, 12.19, 12.26], [9.95, 13.59, 3.88], [1.34, 3.89, 5.16], [12.64, 2.53, 6.29], [1.3, 3.88, 8.88], [3.83, 9.05, 3.0], [7.74, 6.33, 9.83], [2.77, 11.96, 11.07], [8.27, 12.68, 11.96], [6.73, 12.05, 3.33], [5.15, 14.19, 13.54], [6.26, 1.01, 5.55], [13.63, 6.62, 4.65], [14.29, 10.1, 8.83], [8.07, 13.93, 0.87], [12.3, 13.4, 6.76], [6.81, 1.76, 3.23], [3.97, 2.0, 8.04], [13.44, 4.81, 9.88], [12.57, 13.94, 9.24], [1.29, 14.03, 14.09], [14.22, 11.25, 3.01], [0.22, 0.79, 3.38], [11.57, 4.7, 7.03], [9.94, 4.0, 14.02], [6.94, 5.23, 1.4]], "S": [[9.58, 9.86, 0.08], [8.45, 2.44, 13.32], [10.31, 0.34, 9.4], [5.72, 3.4, 2.17], [9.67, 3.8, 7.94], [2.64, 8.55, 7.66], [5.93, 6.87, 8.54], [11.89, 10.98, 2.93], [13.21, 10.63, 13.7], [0.0, 5.43, 6.45], [9.91, 5.22, 12.14], [6.74, 12.31, 13.59], [11.03, 8.28, 11.82], [6.86, 4.17, 10.44], [8.53, 10.71, 10.9], [2.06, 8.92, 1.64], [9.19, 5.14, 1.5], [8.86, 12.2, 2.22], [11.08, 0.9, 6.12], [3.52, 6.41, 10.38], [5.97, 14.12, 2.23], [11.04, 11.53, 6.48], [12.47, 2.86, 10.48]], "Te": [[14.19, 9.19, 5.39], [13.53, 13.66, 1.42], [11.98, 11.29, 9.84], [1.95, 2.22, 0.31], [3.23, 12.34, 0.07], [12.3, 3.05, 0.18], [1.36, 5.84, 3.2], [2.51, 3.03, 11.07], [6.61, 2.45, 7.64], [9.35, 1.75, 2.82], [3.28, 4.54, 7.24], [4.48, 6.95, 4.44], [3.54, 5.86, 0.03], [12.54, 7.42, 1.34], [4.66, 14.16, 10.81], [10.82, 5.85, 4.67], [1.75, 12.28, 8.46], [2.71, 1.49, 2.92], [3.77, 0.33, 5.86], [5.65, 9.42, 1.21], [9.38, 8.45, 7.71], [8.37, 8.85, 3.4], [10.44, 13.67, 13.15], [6.76, 7.67, 12.29], [7.77, 5.2, 5.41], [14.05, 6.18, 12.06], [1.06, 9.53, 11.29], [5.72, 10.99, 7.94], [4.93, 10.28, 10.47], [12.98, 2.89, 3.7], [7.36, 0.02, 10.08], [0.07, 13.98, 11.78], [11.95, 6.62, 8.81], [3.45, 11.22, 4.49], [0.21, 13.16, 5.2], [7.81, 13.19, 5.67], [0.46, 1.68, 7.66]]}}, "density": {"method": "The volume that VASP's r²SCAN+rVV10 gave after the learned potential's quench.", "known_error": "It was about 4% under the measured density in 32 chalcogenide glasses and films.", "g_per_cm3": 4.76}, "thermal_conductivity": {"method": "Calculated by the harmonic theory of Allen and Feldman, in r²SCAN+rVV10 without spin, by our plane-wave PAW DFT code. That relaxed the cell's atoms again at its volume, to 0.003 eV/Å, and found its force constants by perturbation theory, at 300 eV and Γ. They were interpolated to 4×4×4 wavevectors, with the long-ranged forces of the Born charges. A mode's diffusivity sums its couplings to the others by the heat flux, and we gave that sum's delta function a Gaussian's standard deviation of 0.41 meV, which is four spacings of the lower half of the modes. The modes have Bose–Einstein statistics, and the structure is frozen at every temperature. Anharmonicity, the long free paths of sound waves, any electrons' heat and a film's interfaces are left out.", "known_error": "It usually reads low, and it failed its check on changes. For about 35 chalcogenide glasses and films at room temperature, it gave a median of about 0.75 of the measured value, and 0.6 to 1.15 for eight in ten. Most bulk selenides read about 0.7, as did Ge₂Sb₂Te₅, the best-measured film, while one laboratory's films and two Te-rich glasses mostly read high. It followed the changes among bulk Ge–Ga–Se glasses, but among like tellurides it did worse than assuming none. Other temperatures are unchecked, and many such glasses soften or crystallise below 600 K.", "at_300_k_w_per_m_k": 0.155, "along_x_y_and_z_at_300_k_w_per_m_k": [0.155, 0.146, 0.164], "by_temperature_w_per_m_k": {"100 K": 0.14, "150 K": 0.148, "200 K": 0.152, "250 K": 0.154, "300 K": 0.155, "400 K": 0.156, "500 K": 0.157, "600 K": 0.157}}, "dielectric_response": {"method": "Perturbation theory in r²SCAN+rVV10 by our DFT code, on one shifted k-point, with the ions' part from the harmonic modes at Γ. One soft mode can dominate that part in a cell.", "known_error": "These weren't checked against measurements, and defect levels in a quenched cell's gap can inflate them. In 99 chalcogenide cells the electronic constant was a median 6% above that of a method in VASP, and the static one 9%. In this cell, the program warned that the k-points may be too few for this response.", "electronic_dielectric_constant": 12.8, "static_dielectric_constant": 23.2, "mean_born_charges_e": {"Ge": 2.28, "S": -2.19, "Te": -1.11}}, "run_times": ["r²SCAN+rVV10 relaxation, perturbation theory with a field and Allen–Feldman sums in our DFT code (100 atoms): 899 s on 16 vCPUs (AMD EPYC)."]}